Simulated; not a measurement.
{"step": "HfNF* → HfF* + N*", "face": "HfN(100)", "about": "Part of a network of reactions for the thermal atomic layer deposition of HfN on itself. The slab was cut from the crystal at rev-vdW-DF2's lattice (a = 4.529 Å), and is 6.9 Å thick, with its lowest 50% of atoms held and Hf and N outermost. In rev-vdW-DF2 it had the lowest surface energy of 6 endings with the film's own formula, of 6 low-index faces that aren't polar, each in its smallest cell. In rev-vdW-DF2's tests of this slab with Cl, CO and an adatom, a finer k-mesh than the energies' moved an energy of adsorption by up to 0.02 eV (1.1%), a wider cell (where the site was the same) by 0.01 eV (0.6%), and more held layers by 0.07 eV (3.0%), where the percentages are of those energies' mean size. Its low work function can bring the program's warning of density in the vacuum, but 7.5 Å more vacuum moved the energies of NH₃, NH₂ and Br by at most 0.001 eV (0.1% of their binding). Vibrations are taken on a rigid slab, so by the reduced mass the stretch of a bond to one of its N, other than H's, can be a quarter or more too low.", "method": "Plane-wave PAW DFT in our DFT code. rev-vdW-DF2 made the structures and vibrations, from starts that learned potentials proposed, and r²SCAN+rVV10, optB88-vdW and RPBE are single points on those structures. optB88-vdW is close kin to rev-vdW-DF2, so their agreement shows little, and RPBE has no dispersion, so it binds large fragments too weakly. A star marks what is adsorbed. Each fragment is alone in its cell on a clean face, where a film that grows is crowded and rough. Energies are electronic, with no zero-point energy unless they say so. The slab is Hf40N40, with its lowest 40 atoms held, in a cell of 1.03 nm² by 25 Å, with a dipole correction. Its k-mesh is 2×2 shifted for structures and 3×3 for energies, which are extrapolated from a Gaussian smearing of 0.2 eV. Each energy had a search for lower electronic states. rev-vdW-DF2's also tested for a magnet, and the other methods have spin only where it found one. Wavenumbers are with the slab held still, so by the reduced mass the stretch of a bond to one of its atoms is too low, by up to about half where that atom is much the lighter. Reactants and products are each at their lowest found, and apart, from runs that aren't among those timed here. Atoms count as bonded within 1.22 times the sum of their covalent radii plus 0.1 Å, and hollows of different stacking aren't told apart.", "search": "The learned potential PET-MAD began 18 scans and 40 guesses with the bonds half made, and refined the lowest, which it also tried at 24 other places. Another learned potential climbed from 32 copies of the lowest tops. DFT tried 3 of the lowest paths, and a lower one may exist. Moves between sites and conformers are taken to be faster than the step. One calculator jumped between all these structures, which is the likely cause of any warning on its trajectory's energy.", "known_errors": ["Against 15 barriers of small molecules on Ru, Rh, Ir and NiAl, derived from measurements (three are those of functionals that match molecular beams, one of them RPBE), the mean absolute error was 0.41 eV (46% of the mean size) in rev-vdW-DF2, 0.50 (55%) in r²SCAN+rVV10, 0.35 (39%) in optB88-vdW and 0.16 (18%) in RPBE. On average rev-vdW-DF2 put the 7 from the gas 0.56 eV (77%) too low, the 5 splittings on the surface 0.29 eV (31%) too low and the 3 recombinations 0.28 eV (22%) too high. In rev-vdW-DF2, 29 differences between them of over 0.2 eV (0.87 on average) were 58% off, and 86% had the right sign. So rev-vdW-DF2 missed our pass mark (0.2 eV and 25%, with differences under 50% off and 85% right in sign). RPBE met it. Trends between faces are barely tested. No measured case had a halogen, a precursor or a large ligand, or was on Mo or a silicide.", "In all 26 whole reactions that were checked against tabulated enthalpies (of metal halides, carbonyls and RuO₄), all four methods put the way from the gaseous precursor to the film too far uphill, by a mean 1.6 to 1.9 eV a molecule (47% to 57% of the mean size). Their spread doesn't show this error, and how it's shared among the steps is unknown.", "A random 162 steps were searched again on PET-MAD alone, about three times as hard and from another seed. In rev-vdW-DF2 its top was over 0.1 eV lower (about 14% of a typical barrier) in 24, and that much higher in 11. Only 10 of the lower ones were converged saddles that lead to the products, and those were at most 0.5 eV lower.", "As a test of the program alone, VASP made r²SCAN+rVV10 single points on the same structures for 1099 steps of smaller fragments without spin. Its barriers differed from our DFT code's by a mean 0.004 eV (0.6% of their mean size), and by at most 0.03."], "outcome": "The top is a saddle that was converged on DFT's forces, with a negative curvature along its mode. DFT relaxations from its two sides gave the structures before and after it. Those could stop at 0.05 eV/Å, so either may be a shelf and no true minimum.", "top_above_the_reactants_eV": {"rev-vdW-DF2": 3.17, "r²SCAN+rVV10": 3.37, "optB88-vdW": 3.15, "RPBE": 2.98, "range": "0.39 eV, 12% of their mean size (0.22 eV without RPBE)"}, "reaction_energy_eV": {"rev-vdW-DF2": 2.92, "r²SCAN+rVV10": 2.85, "optB88-vdW": 2.86, "RPBE": 2.61, "range": "0.31 eV, 11% of their mean size (0.07 eV without RPBE)", "signs": "agree"}, "rates": {"about": "By transition-state theory, at kT/h over the highest in free energy of the top and the two sides, with no tunnelling, diffusion or count of equivalent paths. Where two fragments meet, a constant is per site, and is to be multiplied by both coverages. The adsorbate's atoms vibrate harmonically on a rigid slab, with imaginary modes and those under 50 cm⁻¹ raised to that, which understates the entropy of what is loosely bound.", "°C": [200, 300, 400], "forward": {"rev-vdW-DF2_zero_point_change_to_the_top_eV": -0.03, "rev-vdW-DF2_prefactor_over_the_top_at_300_°C_per_s": "1.4e+13", "log10_rate_constant_per_s": {"rev-vdW-DF2": [-20.4, -14.5, -10.3], "r²SCAN+rVV10": [-22.5, -16.2, -11.8], "optB88-vdW": [-20.1, -14.3, -10.2], "RPBE": [-18.4, -12.8, -8.9], "range": [4.1, 3.4, 2.9], "range_without_RPBE": [2.4, 1.9, 1.6]}}, "backward": {"rev-vdW-DF2_zero_point_change_to_the_top_eV": -0.01, "rev-vdW-DF2_prefactor_over_the_top_at_300_°C_per_s": "2.5e+12", "log10_rate_constant_per_s": {"rev-vdW-DF2": [9.8, 10.3, 10.6], "r²SCAN+rVV10": [7.0, 7.9, 8.6], "optB88-vdW": [9.4, 9.9, 10.3], "RPBE": [8.5, 9.2, 9.7], "range": [2.8, 2.4, 2.0], "range_without_RPBE": [2.8, 2.4, 2.0]}}}, "in_rev-vdW-DF2": {"apart": {"HfNF*": "Hf to 4 Hf and 1 N; F to 1 Hf; N to 1 Hf", "HfF*": "Hf to 4 Hf and 1 N", "N*": "N to 2 Hf"}, "along_the_path": {"before": {"eV_against_the_top_on_the_structures_mesh": -2.69, "parting_Hf1–N3_Å": 1.92, "bonded": "Hf to 4 Hf and 1 N; N to 1 Hf"}, "top": {"eV_against_the_top_on_the_structures_mesh": 0.0, "parting_Hf1–N3_Å": 3.23, "bonded": "Hf to 4 Hf and 1 N; N to 2 Hf"}, "after": {"eV_against_the_top_on_the_structures_mesh": -0.06, "parting_Hf1–N3_Å": 3.79, "bonded": "Hf to 4 Hf and 1 N; N to 2 Hf"}}, "at_the_top": {"bonds_to_the_slab_Å": {"Hf1–N(s)": [2.21], "Hf1–Hf(s)": [3.06, 3.09, 3.22, 3.23], "N3–Hf(s)": [2.01, 2.06]}, "own_bonds_Å": {"Hf1–F2": 1.92}, "bader_charge_e": -1.07, "bader_charges_e": {"Hf1": 1.05, "F2": -0.73, "N3": -1.39}, "work_function_eV": {"clean": 2.87, "with_it": 4.2}, "d_band_centre_of_the_bonded_atoms_when_clean_eV": 1.44, "largest_move_of_a_slab_atom_Å": 0.51, "wavenumbers_cm-1": "27 44 49 102 131 277 389 587 595", "structure_Å": "Hf1 0.00 0.00 2.14; F2 0.32 0.88 3.82; N3 -2.10 -2.38 1.61; Hf(s) 2.21 -1.00 0.01; Hf(s) -0.82 -2.11 0.08; Hf(s) 1.23 2.02 -0.04; Hf(s) -1.86 1.07 -0.08; N(s) 0.14 -0.04 -0.06; Hf(s) -3.60 -2.93 0.30"}}, "doubts": ["Some of these results are doubtful; see the notes after them."], "notes_on_the_results": {"doubts": ["On a rigid slab the saddle has no imaginary mode, so its lowest one is left out of the rates."]}, "run_times": ["a search for a fragment's poses with the learned potential PET-MAD (83 atoms): 283 s on 16 vCPUs (Intel Xeon).", "a search for a step's saddles with the learned potential PET-MAD (83 atoms): 763 s on 16 vCPUs (AMD EPYC).", "rev-vdW-DF2 search for a saddle and its ends in our DFT code, with the learned potential PET-MAD choosing the steps, 2 runs (83 atoms): 674 to 794 s each on 16 vCPUs (AMD EPYC).", "rev-vdW-DF2 relaxation of a slab in our DFT code (80 atoms): 41 s on 16 vCPUs (AMD EPYC).", "rev-vdW-DF2 single point on a slab in our DFT code, with a search for lower electronic states, 3 runs (80 to 83 atoms): 50 to 1,628 s each on 16 vCPUs (AMD EPYC, Intel Xeon).", "r²SCAN+rVV10 single point on a slab in our DFT code, with a search for lower electronic states, 2 runs (80 to 83 atoms): 185 to 289 s each on 16 vCPUs (AMD EPYC).", "optB88-vdW single point on a slab in our DFT code, with a search for lower electronic states, 2 runs (80 to 83 atoms): 58 to 68 s each on 16 vCPUs (AMD EPYC).", "RPBE single point on a slab in our DFT code, with a search for lower electronic states, 2 runs (80 to 83 atoms): 49 to 60 s each on 16 vCPUs (AMD EPYC).", "searches for saddles and their ends with a learned potential, and not DFT (83 atoms): 21 s on one shared H100.", "rev-vdW-DF2 force constants of an adsorbate by finite differences in our DFT code (83 atoms): 547 s on 16 vCPUs (Intel Xeon)."]}